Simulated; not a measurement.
{"formula": "Ca5YTe6", "space_group": "C2/m", "property": "relaxed structure and formation energy", "method": {"name": "r²SCAN+rVV10", "program": "dft"}, "notes": ["A learned potential took the relaxation's first steps, and DFT finished it. No distortion of lower symmetry was looked for, except any that an order of spins or orbitals brings, so the crystal may be unstable against one.", "The values with spin–orbit coupling rest on a further run, with no atom moved. All the others leave it out.", "The hull is built from a list of measured and predicted phases of these elements, in the same method. Most of those were relaxed by a learned potential and then loosely by DFT, which in a few left the potential's cell as it was.", "In our tests the cohesive energies of 22 transition metals missed by 0.4 eV per atom on average, and a compound carries its elements' errors in proportion.", "The states at the Fermi level are averaged over about 0.1 eV.", "A label such as Ca1 counts that element's sites, in the structure's order.", "The formation energy is relative to fcc Ca, hcp Y (ferromagnetic in r²SCAN+rVV10, unlike the real metal; the moments lower that metal by about 40 meV per Y atom) and trigonal Te.", "Our list of phases has no other structure of this formula, so none was compared."], "values": {"formation_energy_eV_per_atom": -1.852, "energy_above_hull_meV_per_atom": 17, "cohesive_energy_eV_per_atom": 4.39, "band_gap_eV": 0.0, "states_at_fermi_level_per_eV_per_atom": 0.24, "unenhanced_sommerfeld_coefficient_mJ_per_K2_per_mol_of_atoms": 0.55, "density_g_per_cm3": 4.68, "volume_Å3_per_atom": 31.16, "magnetic_order": "none", "formation_energy_with_spin_orbit_eV_per_atom": -1.843, "band_gap_with_spin_orbit_eV": 0.0, "states_at_fermi_level_with_spin_orbit_per_eV_per_atom": 0.24, "dimensions_of_bonding": 3, "is_polar": false, "nearest_neighbours_Å": {"Y–Te": 3.11, "Ca–Te": 3.14}, "neighbours": {"Ca1": "6 Te (4 at 3.14 and 2 at 3.19 Å) [CaTe₆ octahedron]", "Ca2": "6 Te (4 at 3.15 and 2 at 3.17 Å) [CaTe₆ octahedron]", "Ca3": "6 Te at 3.15 Å [CaTe₆ octahedron]", "Y": "6 Te at 3.11 Å [YTe₆ octahedron]", "Te1": "1 Y at 3.11 Å and 5 Ca (4 at 3.15 and 1 at 3.19 Å)", "Te2": "1 Y at 3.11 Å and 5 Ca (1 at 3.14, 3 at 3.15 and 1 at 3.17 Å)"}, "lowest_mixture_of_other_formulas": [{"formula": "CaTe", "space_group": "Fm-3m", "share_of_atoms": 0.833, "formation_energy_eV_per_atom": -1.927, "structure_is_from": "the Materials Project"}, {"formula": "YTe", "space_group": "P6_3/mmc", "share_of_atoms": 0.167, "formation_energy_eV_per_atom": -1.578, "structure_is_by_analogy": true}], "energy_above_that_mixture_meV_per_atom": 17}, "structure": {"cell": {"a": 7.709, "b": 13.349, "c": 7.708, "beta": 109.48}, "sites": [["Ca", "2a", 0, 0, 0], ["Ca", "4g", 0, 0.332, 0], ["Ca", "4h", 0, 0.1664, 0.5], ["Y", "2d", 0, 0.5, 0.5], ["Te", "4i", 0.254, 0, 0.7479], ["Te", "8j", 0.2469, 0.3355, 0.7473]], "relaxed_in": "r²SCAN+rVV10", "before_relaxation": {"source": "a calculated one from the Alexandria database", "space_group": "C2/m", "cell": {"a": 7.767, "b": 13.447, "c": 7.769, "beta": 109.48}, "sites": [["Ca", "2a", 0, 0, 0], ["Ca", "4g", 0, 0.332, 0], ["Ca", "4h", 0, 0.1663, 0.5], ["Y", "2d", 0, 0.5, 0.5], ["Te", "4i", 0.2545, 0, 0.7476], ["Te", "8j", 0.2465, 0.3358, 0.7471]]}}, "notes_on_the_results": {"notes": ["Through their 6 Te, Ca1 and Ca2 each share edges with 10 Ca and 2 Y, and corners with 4 Ca (Ca–Te–Ca 178 to 179°) and 2 Y. Through its 6 Te, Ca3 shares edges with 9 Ca and 3 Y, and corners with 6 Ca (Ca–Te–Ca 178 to 179°). Through its 6 Te, Y shares edges with 12 Ca, and corners with 6 Ca.", "The YTe in the mixture lies 35 meV per atom below a measured form, which is in space group Fm-3m (COD 9008769).", "The relaxed crystal is itself among the listed phases, one from Alexandria.", "No lower state came from starting with parallel spins.", "Its Fermi level lies about 0.6 eV above a gap of about 1.6 eV, with 1 electron between them for every 12 atoms."], "on_the_method": {"known_error": "On compounds with a large volume per atom in our tests, it missed measured formation enthalpies by 0.06 eV per atom and volumes by 1.7% on average. Its competing phases and elements may have used any of our builds. Put on one zero, their energies agreed within 0.13 meV per atom in nine of ten, but about one magnetic run in fifty ended in another state."}}, "run_times": {"relaxation_and_ground_state": ["The learned potential PET-MAD, first guess at the structure, which DFT may not use (12 atoms): 12 s on 4 vCPUs (AMD EPYC).", "r²SCAN+rVV10 single point (12 atoms, 3×3×3 k-mesh, spin-polarised): 23 s on 4 vCPUs (AMD EPYC).", "r²SCAN+rVV10 single point, 4 runs (12 atoms): from 8 s (100 k-points, light settings) to 15 s (252 k-points) on 16 vCPUs (AMD EPYC), summing to 49 s.", "r²SCAN+rVV10 relaxation (12 atoms, 5×5×5 k-mesh, 5 steps): 22 s on 16 vCPUs (AMD EPYC).", "r²SCAN+rVV10 single point with band energies (12 atoms, 5×5×5 k-mesh, bands at 189 k-points): 17 s on 16 vCPUs (AMD EPYC).", "r²SCAN+rVV10 single point with density of states (12 atoms, 63 k-points, 504-point k-mesh for the density of states): 20 s on 16 vCPUs (AMD EPYC).", "r²SCAN+rVV10+SOC single point with density of states (12 atoms, 63 k-points, 504-point k-mesh for the density of states): 63 s on 16 vCPUs (AMD EPYC).", "Together these used 48 vCPU-minutes."]}}